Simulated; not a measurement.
{"material": "LuCd2", "space_group": "P6/mmm (191)", "method": "Plane-wave PAW DFT in our DFT code, on a perfect, fully ordered crystal, which may really be disordered, or stable only at another pressure or temperature. The main method, r²SCAN, relaxed it at 0 K within its space group, and searched its primitive cell for a lower electronic or magnetic state. Its Fermi surface is in r²SCAN, PBEsol, LAK (the meta-GGA of Lebeda, Aschebrock and Kümmel), HSE06 and r²SCAN with spin–orbit coupling, all from that structure and any moments, with no further search. Spin–orbit coupling is left out unless it's named. The interpolated bands were cut into sheets at a row of energies, for a thermal mean at 295 K, and Chambers's formula was summed over the electrons' semiclassical orbits on them, without magnetic breakdown. Except in any section on phonons, the scattering isn't calculated. Every state is assumed to have either the same mean free path λ or the same relaxation time, whose size then cancels from the weak-field Hall coefficient. In r²SCAN, PBEsol, LAK, HSE06 and r²SCAN with spin–orbit coupling the sheets are the program's coarser ones, since the run with the usual ones failed. The Hall tensors for assumed scattering in r²SCAN, PBEsol, LAK, HSE06 and r²SCAN with spin–orbit coupling, at 295 K, and any bands' parts of them, come instead from further runs, in which our own code summed the weak-field limit of Chambers's formula over the sheets' triangles, with no orbits. Those sheets were cut at the usual accuracy, though in r²SCAN, PBEsol, LAK, HSE06 and r²SCAN with spin–orbit coupling without the program's optional refinement.", "definitions": "The Hall tensor R is that of E = (R B) × J, and is negative for electrons. Its mean is a third of its trace. The Hall density is 1/|eR|, from that mean, and counts the carriers only for a single round pocket. ρλ is the resistivity times an equal path, and its mean is that of the mean conductivity. The Hall mobility is the size of the mean R over the mean resistivity, so in an anisotropic metal it mixes directions. It's left out where the anisotropy is extreme, or puts it above the mobility for every choice of axes. The ballistic conductance is per area of the named plane. x lies along a, y in the plane of a and b, and z at right angles to both.", "tests": "Our tests, as shares of a Hall tensor's largest component (or of 0.5e-10 m³/C, if that is more), for assumed scattering: in the main method, finer meshes and sheets moved about 4,000 metals' tensors at 0 K by a median 0.3%, about one in 100 by over 10%, and the worst by 56%. Our own sum over the triangles stands in for the orbits where the usual sheets failed, where ρλ differs over tenfold between directions, or where the tensors at 0 and 295 K lie very far apart. In PBEsol, VASP with BoltzTraP2 repeated 131 cells of up to 8 atoms within a median 2.5% for equal paths and 5% for equal times, though a tenth were over about 20% off, and the worst 73%. The finer settings moved the mean transverse magnetoresistance at 100 T nm by a median 0.3% of itself and up to 20%, where it's over 0.001%. HSE06's k-mesh is twice as coarse as the others', and neither it nor the phonons' meshes were tested.", "lab_check": "Our Hall coefficients missed their lab check, which was fixed beforehand for equal paths. In 15 nonmagnetic compounds at room temperature, two of them silicides and none an aluminide, the main method's differed from the measured ones by a median 59%, with one sign wrong, and 5 of 14 elements' signs were wrong too. For equal times the compounds' differed by 57%, with no sign wrong. With the phonons' own scattering they differed by 39%, with no sign wrong, in the 14 that gave a value. Most of the measurements are of films or were read off figures, and three doubtful ones were left out. Other studies of three of our worst misses, which we looked for only afterwards, differ from those used by up to tenfold and lie nearer to ours, so these figures may overstate our errors up to twofold.", "series": ["The Cd–Lu system: Hall coefficients"], "doubts": ["Some of these results are doubtful; see the notes after them."], "with_the_phonons'_scattering": {"method": "The linearised Boltzmann equation was solved at 295 K, at each functional's own 0 K lattice and without spin–orbit coupling, with harmonic phonons and their couplings from density-functional perturbation theory. It leaves out thermal expansion, anharmonicity, defects and all other scattering. The mean free path is ρλ over the resistivity, averaged over three axes.", "doubts": ["Some of these results are doubtful; see the notes after them."], "by_method": {"PBEsol": {"Hall_coefficient_1e-10_m3_C": {"field along a": -1.27, "field along c": 2.85, "mean": 0.104}, "resistivity_uohm_cm": {"along a": 17.6, "along c": 13.2, "mean": 15.8}, "mean_free_path_nm": 6.91, "cell_lengths_A": [4.844, 4.844, 3.293]}, "RPBE": {"Hall_coefficient_1e-10_m3_C": {"field along a": -1.29, "field along c": 2.44, "mean": -0.049}, "resistivity_uohm_cm": {"along a": 18.0, "along c": 14.2, "mean": 16.5}, "mean_free_path_nm": 6.72, "cell_lengths_A": [5.01, 5.01, 3.418]}}, "no_result": {"r²SCAN": "Its harmonic phonons have imaginary modes, of up to 3.7i meV, beside which the scattering has no converged value."}, "the_resistivity's_lab_check": "This method missed its lab check. At room temperature the main method differed from the measured phonon-limited resistivities of 10 compounds by a factor of 1.6 on average (7 too low). Studies of one compound can differ by 70%. It differed from 16 less certain values, most of which include defects' resistance, by a factor of 1.9 on average (15 too low).", "notes_on_the_results": {"doubts": ["In PBEsol and RPBE the program warned that its phonons hadn't converged with their meshes."]}}, "Hall_coefficient_at_295_K_for_assumed_scattering_1e-10_m3_C": {"r²SCAN": {"equal_mean_free_paths": {"field along a": -1.56, "field along c": 2.67, "mean": -0.151}, "equal_relaxation_times": {"field along a": -0.993, "field along c": 2.7, "mean": 0.237}}, "PBEsol": {"equal_mean_free_paths": {"field along a": -1.53, "field along c": 2.83, "mean": -0.077}, "equal_relaxation_times": {"field along a": -1.05, "field along c": 2.69, "mean": 0.199}}, "LAK": {"equal_mean_free_paths": {"field along a": -1.65, "field along c": 2.32, "mean": -0.323}, "equal_relaxation_times": {"field along a": -0.991, "field along c": 2.42, "mean": 0.145}}, "HSE06": {"equal_mean_free_paths": {"field along a": -1.69, "field along c": 2.15, "mean": -0.41}, "equal_relaxation_times": {"field along a": -1.03, "field along c": 2.29, "mean": 0.08}}, "r²SCAN with spin–orbit coupling": {"equal_mean_free_paths": {"field along a": -1.69, "field along c": 2.68, "mean": -0.235}, "equal_relaxation_times": {"field along a": -1.05, "field along c": 2.71, "mean": 0.206}}}, "its_mean_for_equal_paths": {"sign": "All 5 methods with a value have it negative, though they share that assumption.", "range_across_methods_1e-10_m3_C": 0.333, "as_percent_of_their_mean_size": 140.0, "equal_times_give_the_opposite_sign_in": ["r²SCAN", "PBEsol", "LAK", "HSE06", "r²SCAN with spin–orbit coupling"]}, "by_band_in_r²SCAN_for_equal_paths": {"about": "The bands near the Fermi level, upwards in energy, but for those with next to no part. Two that a screw axis sticks together on a face of the zone count as one.", "bands": [{"percent_of_the_conductivity": 0.4, "part_of_the_mean_Hall_coefficient_1e-10_m3_C": 0.129}, {"percent_of_the_conductivity": 9.4, "part_of_the_mean_Hall_coefficient_1e-10_m3_C": 0.775}, {"percent_of_the_conductivity": 71.0, "part_of_the_mean_Hall_coefficient_1e-10_m3_C": -0.621}, {"percent_of_the_conductivity": 19.1, "part_of_the_mean_Hall_coefficient_1e-10_m3_C": -0.435}]}, "magnetoresistance": {"about": "The rise of the resistivity in a field, in % and to no finer than 0.001, for equal paths. It depends only on the field times the path. A mean is over fields and currents along x, y and z. These values have no lab check.", "transverse_mean": {"r²SCAN": {"100 T nm": 0.8, "1000 T nm": 22.0}, "PBEsol": {"100 T nm": 0.82, "1000 T nm": 21.0}, "LAK": {"100 T nm": 0.69, "1000 T nm": 22.0}, "HSE06": {"100 T nm": 0.74, "1000 T nm": 22.0}, "r²SCAN with spin–orbit coupling": {"100 T nm": 0.73, "1000 T nm": 21.0}}, "longitudinal_mean": {"r²SCAN": {"100 T nm": 0.31, "1000 T nm": 8.8}, "PBEsol": {"100 T nm": 0.37, "1000 T nm": 9.2}, "LAK": {"100 T nm": 0.25, "1000 T nm": 8.3}, "HSE06": {"100 T nm": 0.27, "1000 T nm": 8.4}, "r²SCAN with spin–orbit coupling": {"100 T nm": 0.26, "1000 T nm": 8.6}}, "in_r²SCAN_at_100_T_nm": {"field along x": {"current along x": 0.39, "current along y": 0.85, "current along z": 1.1}, "field along y": {"current along x": 0.85, "current along y": 0.4, "current along z": 1.2}, "field along z": {"current along x": 0.39, "current along y": 0.39, "current along z": 0.16}}}, "Fermi_surface": {"r²SCAN": {"rho_lambda_1e-16_ohm_m2": {"along a": 13.2, "along c": 7.57, "mean": 10.6}, "mean_speed_1e5_m_s": 7.95, "ballistic_conductance_1e15_S_m2": {"(0001)": 0.826, "(10-10)": 0.585, "(11-20)": 0.603, "(10-11)": 0.798}}, "PBEsol": {"rho_lambda_1e-16_ohm_m2": {"along a": 13.1, "along c": 7.51, "mean": 10.5}, "mean_speed_1e5_m_s": 7.47, "ballistic_conductance_1e15_S_m2": {"(0001)": 0.831, "(10-10)": 0.589, "(11-20)": 0.606, "(10-11)": 0.805}}, "LAK": {"rho_lambda_1e-16_ohm_m2": {"along a": 13.1, "along c": 7.67, "mean": 10.6}, "mean_speed_1e5_m_s": 8.01, "ballistic_conductance_1e15_S_m2": {"(0001)": 0.82, "(10-10)": 0.587, "(11-20)": 0.604, "(10-11)": 0.791}}, "HSE06": {"rho_lambda_1e-16_ohm_m2": {"along a": 13.1, "along c": 7.72, "mean": 10.6}, "mean_speed_1e5_m_s": 8.97, "ballistic_conductance_1e15_S_m2": {"(0001)": 0.816, "(10-10)": 0.588, "(11-20)": 0.606, "(10-11)": 0.789}}, "r²SCAN with spin–orbit coupling": {"rho_lambda_1e-16_ohm_m2": {"along a": 13.2, "along c": 7.67, "mean": 10.6}, "mean_speed_1e5_m_s": 7.91, "ballistic_conductance_1e15_S_m2": {"(0001)": 0.817, "(10-10)": 0.583, "(11-20)": 0.601, "(10-11)": 0.79}}}, "at_0_K": {"Hall_coefficient_1e-10_m3_C": {"r²SCAN": {"equal_mean_free_paths": {"field along a": -1.54, "field along c": 2.68, "mean": -0.131}, "equal_relaxation_times": {"field along a": -0.99, "field along c": 2.68, "mean": 0.234}}}, "largest_change_of_a_component_with_finer_meshes_and_sheets_in_r²SCAN": {"equal_mean_free_paths": {"1e-10_m3_C": 0.008, "percent_of_the_largest_component": 0.3}, "equal_relaxation_times": {"1e-10_m3_C": 0.008, "percent_of_the_largest_component": 0.3}}}, "copper_calculated_likewise": {"Hall_coefficient_at_295_K_1e-10_m3_C": {"with_the_phonons'_scattering": {"r²SCAN": -0.399, "PBEsol": -0.389, "RPBE": -0.477}, "equal_mean_free_paths": {"r²SCAN": -0.357, "PBEsol": -0.358, "LAK": -0.35, "HSE06": -0.375}, "equal_relaxation_times": {"r²SCAN": -0.452, "PBEsol": -0.453, "LAK": -0.444, "HSE06": -0.472}}, "transverse_magnetoresistance_at_100_T_nm_percent": {"r²SCAN": 0.027, "PBEsol": 0.027, "LAK": 0.027, "HSE06": 0.028}}, "structure_in_r²SCAN": {"conventional_cell": {"lengths_A": [4.8725, 4.8725, 3.3672], "angles_deg": [90.0, 90.0, 120.0]}, "primitive_vectors_A": [[4.8725, 0.0, 0.0], [-2.4362, 4.2197, 0.0], [0.0, 0.0, 3.3672]], "fractional_sites": [["Lu", 0.0, 0.0, 0.0], ["Cd", 0.3333, 0.6667, 0.5], ["Cd", 0.6667, 0.3333, 0.5]]}, "notes_on_the_results": {"doubts": ["Its lattice has imaginary harmonic phonons at 295 K in r²SCAN, of up to 3.7i meV. Whether the real crystal keeps this structure wasn't calculated. In r²SCAN the program warned that its phonons hadn't converged with their meshes.", "The mean Hall coefficient's sign depends on the scattering: r²SCAN's for equal paths is the opposite of that for equal times and the phonons' own scattering in PBEsol, and so may be wrong.", "In r²SCAN its bands' parts of the mean Hall coefficient for equal paths nearly cancel, so unequal scattering could change even its sign."]}, "run_times": ["r²SCAN relaxation of the crystal, with a search for lower electronic states, in our DFT code (3 atoms): 24 s on 32 vCPUs (AMD EPYC).", "r²SCAN Fermi sheets at 295 K, with their orbits in a magnetic field, in our DFT code, in which at least one calculation stopped for want of memory: 33 s on 16 vCPUs (Intel Xeon).", "r²SCAN Fermi sheets at 295 K, with their orbits in a magnetic field, in our DFT code (3 atoms): 88 s on 16 vCPUs (Intel Xeon).", "r²SCAN Fermi sheets at 0 K, with their orbits in a magnetic field, in our DFT code, 2 runs (3 atoms): 18 to 55 s each on 16 vCPUs (AMD EPYC, Intel Xeon).", "PBEsol Fermi sheets at 295 K, with their orbits in a magnetic field, in our DFT code, in which at least one calculation stopped for want of memory: 32 s on 16 vCPUs (AMD EPYC).", "PBEsol Fermi sheets at 295 K, with their orbits in a magnetic field, in our DFT code (3 atoms): 59 s on 16 vCPUs (Intel Xeon).", "LAK Fermi sheets at 295 K, with their orbits in a magnetic field, in our DFT code, in which at least one calculation stopped for want of memory: 27 s on 16 vCPUs (AMD EPYC).", "LAK Fermi sheets at 295 K, with their orbits in a magnetic field, in our DFT code (3 atoms): 78 s on 16 vCPUs (Intel Xeon).", "HSE06 Fermi sheets at 295 K, with their orbits in a magnetic field, in our DFT code, in which at least one calculation stopped for want of memory: 56 s on 16 vCPUs (Intel Xeon).", "HSE06 Fermi sheets at 295 K, with their orbits in a magnetic field, in our DFT code (3 atoms): 80 s on 16 vCPUs (Intel Xeon).", "r²SCAN with spin–orbit coupling Fermi sheets at 295 K, with their orbits in a magnetic field, in our DFT code, in which at least one calculation stopped for want of memory: 104 s on 16 vCPUs (AMD EPYC).", "r²SCAN with spin–orbit coupling Fermi sheets at 295 K, with their orbits in a magnetic field, in our DFT code (3 atoms): 71 s on 16 vCPUs (AMD EPYC 9755).", "r²SCAN phonons and their Hall coefficient, in our DFT code (3 atoms): 229 s on 32 vCPUs (AMD EPYC).", "PBEsol relaxation of the crystal, with a search for lower electronic states, in our DFT code (3 atoms): 21 s on 32 vCPUs (AMD EPYC).", "PBEsol phonons and their Hall coefficient, in our DFT code (3 atoms): 251 s on 32 vCPUs (AMD EPYC).", "RPBE relaxation of the crystal, with a search for lower electronic states, in our DFT code (3 atoms): 39 s on 32 vCPUs (AMD EPYC).", "RPBE phonons and their Hall coefficient, in our DFT code (3 atoms): 240 s on 32 vCPUs (Intel Xeon).", "r²SCAN Fermi sheets at 295 K, for the sum over their triangles, in our DFT code (3 atoms): 27 s on 16 vCPUs (AMD EPYC).", "PBEsol Fermi sheets at 295 K, for the sum over their triangles, in our DFT code (3 atoms): 49 s on 16 vCPUs (AMD EPYC).", "LAK Fermi sheets at 295 K, for the sum over their triangles, in our DFT code (3 atoms): 97 s on 16 vCPUs (AMD EPYC).", "HSE06 Fermi sheets at 295 K, for the sum over their triangles, in our DFT code (3 atoms): 102 s on 16 vCPUs (Intel Xeon).", "r²SCAN with spin–orbit coupling Fermi sheets at 295 K, for the sum over their triangles, in our DFT code (3 atoms): 68 s on 16 vCPUs (Intel Xeon)."]}